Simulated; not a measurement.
{"formula": "MnPd3", "space_group": "Pm-3m", "property": "magnetic moments under pressure", "method": {"name": "r²SCAN, from cells of slightly less and more volume with the shape and atoms relaxed, at 0 K", "program": "dft", "known_error": "In our tests of r²SCAN on three strongly magnetic metals, the net moment's fall with pressure was within 12% of the measured one in two of them, but three times too small in YFe₂, and in 29 crystals whose d ln m/d ln V was 1 or more, another meta-GGA found no magnetic order in half, and typically differed by a factor of two in the rest."}, "notes": ["The remaining notes are on the crystal's structure and ground state.", "r²SCAN can give a metal moments that are too large, or that the real one lacks, and can choose the wrong order."], "caution": "The crystal's structure or ground state is in some doubt; see the notes after the results.", "values": {"log_moment_slope_with_log_volume": 0.26, "hydrostatic_bulk_modulus_GPa": 162}, "structure": {"cell": {"a": 3.901}, "sites": [["Mn", "1a", 0, 0, 0], ["Pd", "3c", 0, 0.5, 0.5]], "relaxed_in": "r²SCAN", "starting_structure": "a calculated one from the Open Quantum Materials Database"}, "ground_state": {"method": "r²SCAN", "program": "dft", "energy_above_hull_meV_per_atom": 0, "magnetic_order": "antiferromagnetic", "kind_of_order_is_decided_in_this_method": false}, "notes_on_the_results": {"notes": ["With 2% less and more volume (steps of 0.02 in ln V), and the shape and atoms relaxed, in the same magnetic order, the pressure changes by +3.41 and −3.07 GPa, which is a bulk modulus of 162 GPa.", "The integral of the spin density's size, which is 1.23 μB per atom, changes by −0.53% when squeezed and by +0.50% when stretched, so d ln m/d ln V is 0.26.", "The remaining notes are on the crystal's structure and ground state.", "The magnetic order is undecided, since the lowest states are too close to rank with confidence."]}, "run_times": {"this_property": ["r²SCAN relaxation in a fixed cell, 7 runs (16 atoms, 392 k-points, spin-polarised): from 24 s (1 step) to 69 s (4 steps) on 16 vCPUs (AMD EPYC), summing to 4.8 min."]}}